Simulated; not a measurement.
{"formula": "CuIn", "space_group": "C2/m", "property": "plasma frequency and Fermi velocity", "method": {"name": "r²SCAN", "program": "The DFT code and BoltzTraP2 26.3.1", "known_error": "In our tests on 28 metals, its plasma frequencies missed the measured ones by 13% in the median and were mostly too high, most of all in the magnets Fe and FeSn, at 1.7 and 2.6 times the measured."}, "notes": ["BoltzTraP2 interpolated the bands from 946 irreducible k-points. The sums over the Fermi surface are at 300 K, without spin–orbit coupling. The plasma frequency is Drude's, unscreened. All electrons are taken to have one mean free path λ, which isn't calculated. Correlations that make electrons heavier are left out."], "values": {"plasma_frequency_eV": 6.57, "rms_fermi_velocity_1e5_m_per_s": 10.9, "resistivity_times_mean_free_path_1e-16_ohm_m2": 13.1, "lowest_plasma_frequency_eV": 5.99, "highest_plasma_frequency_eV": 7.05, "resistivity_times_mean_free_path_along_best_axis_1e-16_ohm_m2": 11.9, "resistivity_times_mean_free_path_along_worst_axis_1e-16_ohm_m2": 15.0}, "structure": {"cell": {"a": 12.679, "b": 4.436, "c": 7.406, "beta": 124.04}, "sites": [["Cu", "2a", 0, 0, 0], ["Cu", "4i", 0.116, 0, 0.7887], ["Cu", "4i", 0.2537, 0, 0.2231], ["In", "2d", 0, 0.5, 0.5], ["In", "4i", 0.1527, 0, 0.4553], ["In", "4i", 0.3767, 0, 0.9932]], "relaxed_in": "r²SCAN", "starting_structure": "a calculated one from the Open Quantum Materials Database"}, "ground_state": {"method": "r²SCAN", "program": "dft", "energy_above_hull_meV_per_atom": 27, "magnetic_order": "none"}, "notes_on_the_results": {"notes": ["The plasma frequency is 7.05 eV along b, 6.64 at 8° from c and 5.99 at 8° from the normal to the bc plane, with a root mean square of 6.57. On their own k-mesh, these sums have 0.24 states per eV and atom at the Fermi level.", "The resistivity times λ is 11.9 × 10⁻¹⁶ Ω m² along b, 12.9 at 10° from c and 15.0 at 10° from the normal to the bc plane, with a harmonic mean of 13.1.", "The remaining notes are on the crystal's structure and ground state.", "The crystal lies 27 meV per atom above another structure of this formula, one from Alexandria in space group P6/mmm."]}, "run_times": {"this_property": ["r²SCAN single point with band energies, 5 runs (10 atoms, 270 k-points): from 12 s (bands at 137 k-points) to 46 s (bands at 946 k-points) on 16 vCPUs (Intel Xeon), summing to 2.0 min.", "BoltzTraP2, band interpolation and Boltzmann transport, 3 runs (10 atoms, 5 bands): from 15 s (328 irreducible k-points) to 21 s (946 irreducible k-points) on 4 vCPUs (AMD EPYC), summing to 55 s.", "Together these used 36 vCPU-minutes."]}}